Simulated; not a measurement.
{"formula": "Ca3AlP3", "space_group": "Pnma", "property": "surface energy and band edges", "of": {"face": "(1 0 0)", "termination": "P, with Ca at 0.16 Å beneath it as cut"}, "method": {"name": "r²SCAN on a slab, with HSE06 for the band edges that are marked so", "program": "dft", "known_error": "In our tests on ten faces, ionisation energies were on average 0.4 eV off in HSE06 and 0.8 in r²SCAN, and up to 1.1 and 1.7 too low (MgO), and seven faces' affinities 0.3 and 0.4 eV off on average, and up to 0.9 and 1.2; the surface energy is untested."}, "notes": ["The slab is bare and stoichiometric. A learned potential (PET-OMat) chose its cut and starting positions, from which r²SCAN relaxed it, with its middle held. A reconstruction may have been missed.", "The remaining notes are on the crystal's structure and ground state.", "The gap in r²SCAN is typically 20 to 30% too narrow, by our tests."], "caution": "The crystal's structure or ground state is in some doubt; see the notes after the results.", "values": {"surface_energy_J_per_m2": 0.59, "ionisation_energy_eV": 3.54, "electron_affinity_eV": 2.33, "ionisation_energy_hse06_eV": 3.78, "electron_affinity_hse06_eV": 2.22, "gap_at_face_eV": 1.2, "tensile_surface_stress_averaged_over_directions_N_per_m": 0.8, "outer_atoms_move_out_from_slab_middle_A": {"P": -0.05}}, "structure": {"cell": {"a": 11.985, "b": 4.072, "c": 13.081}, "sites": [["Ca", "4c", 0.0716, 0.25, 0.1043], ["Ca", "4c", 0.2732, 0.25, 0.2902], ["Ca", "4c", 0.3548, 0.25, 0.001], ["Al", "4c", 0.0568, 0.25, 0.7027], ["P", "4c", 0.0414, 0.25, 0.3506], ["P", "4c", 0.0976, 0.25, 0.8822], ["P", "4c", 0.24, 0.25, 0.6271]], "relaxed_in": "r²SCAN", "starting_structure": "a calculated one from the Alexandria database", "slab": {"atoms": 56, "thickness_A": 24.0, "surface_cell": {"a": 4.07, "b": 13.08, "gamma": 90.0}}}, "ground_state": {"method": "r²SCAN", "program": "dft", "energy_above_hull_meV_per_atom": 0, "magnetic_order": "none"}, "notes_on_the_results": {"notes": ["The cut breaks 11.3 Ca–P (2.89 to 3.05 Å) bonds per nm², besides 3.8 Ca–P (3.45 Å) contacts, for the two new faces together.", "The remaining notes are on the crystal's structure and ground state.", "Learned potentials relaxed some other structures of this formula and put them higher, and DFT didn't calculate them, so one may still be lower."]}, "run_times": {"this_property": ["The learned potential PET-OMat, first guess at the structure, which DFT may not use (28 atoms): 8 s on 4 vCPUs (AMD EPYC).", "The learned potential PET-OMat, screening and relaxations of candidate slabs, 4 runs: from 44 s (at most 128 atoms, 1 face) to 13 min (at most 128 atoms, 12 faces) on 16 vCPUs, summing to 18 min.", "r²SCAN relaxation in a fixed cell, 6 runs (cell with vacuum): from 17 s (28 atoms, 8 k-points, 4 steps) to 96 s (84 atoms, 12 k-points, 5 steps) on 16 vCPUs (AMD EPYC), summing to 3.7 min.", "r²SCAN single point, 6 runs (28 atoms): from 16 s (3 k-points, cell with vacuum) to 41 s (10 k-points, cell with vacuum) on 4 vCPUs (AMD EPYC), summing to 2.6 min.", "r²SCAN single point, 7 runs: from 8 s (56 atoms, 4 k-points, cell with vacuum) to 61 s (84 atoms, 14 k-points, cell with vacuum) on 16 vCPUs (AMD EPYC), summing to 2.7 min.", "r²SCAN single point with band energies, 3 runs (bands at 21 k-points, cell with vacuum): from 61 s (56 atoms, 21 k-points) to 2.0 min (84 atoms, 14 k-points) on 16 vCPUs, summing to 4.3 min.", "r²SCAN single point with band energies, 2 runs (28 atoms, bands at 1 k-point): 13 s (12 k-points) and 17 s (24 k-points) on 4 vCPUs (AMD EPYC).", "HSE06 single point (28 atoms, 24 k-points): 23 s on 32 vCPUs (AMD EPYC).", "HSE06 single point, 3 runs (cell with vacuum): from 24 s (28 atoms, 3 k-points) to 90 s (56 atoms, 4 k-points) on 16 vCPUs (AMD EPYC), summing to 2.6 min.", "Together these used 8.9 vCPU-hours.", "These runs were for 3 cuts of its faces together."]}}